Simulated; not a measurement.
{"formula": "RbLaI4", "space_group": "C2/c", "property": "electric field gradients and quadrupole couplings", "method": {"name": "r²SCAN+rVV10", "program": "dft", "known_error": "In our tests on 74 crystals, 83 quadrupole couplings of various elements lay typically 10% from the measured ones, and within 25% four times in five, though small ones can be far off."}, "notes": ["The gradients are for atoms at rest. Vzz is the tensor's principal value of largest size. A coupling is the size of eQVzz/h, for the isotope's tabulated quadrupole moment Q (Stone, IAEA, INDC(NDS)-0833, 2021). A site's number counts its element's sites in the structure's order.", "Spin–orbit coupling is left out, which can move the gradients at and beside I. In our tests it moved some heavy elements' by next to nothing, and Bi's in Bi₂Se₃ by over half.", "The remaining notes are on the crystal's structure and ground state.", "The gap of a halide in r²SCAN+rVV10 is typically 25 to 35% too narrow, by our tests.", "With spin–orbit coupling a gap in r²SCAN+rVV10 is usually too narrow, so it needn't be nearer the real one than the gap without."], "structure": {"cell": {"a": 11.491, "b": 17.155, "c": 8.052, "beta": 117.18}, "sites": [["Rb", "4e", 0, 0.2509, 0.25], ["La", "4e", 0, 0.9274, 0.25], ["I", "8f", 0.1705, 0.0661, 0.1948], ["I", "8f", 0.1914, 0.1938, 0.7296]], "relaxed_in": "r²SCAN+rVV10", "starting_structure": "a calculated one from the Alexandria database"}, "values": {"sites": {"Rb": {"Vzz_1e21_V_per_m2": 2.7, "asymmetry": 0.58, "isotope": "87Rb", "quadrupole_coupling_size_MHz": 8.72, "highest_NQR_line_MHz": 4.6}, "La": {"Vzz_1e21_V_per_m2": 2.78, "asymmetry": 0.62, "isotope": "139La", "quadrupole_coupling_size_MHz": 13.8, "highest_NQR_line_MHz": 2.84}, "I1": {"Vzz_1e21_V_per_m2": -9.6, "asymmetry": 0.24, "Vzz_axis": "at 88° to its shortest bond (to La)", "isotope": "127I", "quadrupole_coupling_size_MHz": 160, "highest_NQR_line_MHz": 47.4}, "I2": {"Vzz_1e21_V_per_m2": 9.94, "asymmetry": 0.56, "Vzz_axis": "towards a neighbouring La", "isotope": "127I", "quadrupole_coupling_size_MHz": 165, "highest_NQR_line_MHz": 47.0}}}, "ground_state": {"method": "r²SCAN+rVV10", "program": "dft", "energy_above_hull_meV_per_atom": 113, "magnetic_order": "none"}, "notes_on_the_results": {"notes": ["By Löwdin's projections, I1's p orbital along the axis of Vzz holds 1.86 electrons, and the two across it 1.75 each on average; I2's p orbital along the axis of Vzz holds 1.75 electrons, and the two across it 1.88 each on average. These counts move charge from anions to cations, so they compare only between sites with like neighbours, and to about 0.03 electron. In our tests an imbalance of under 0.2 electron followed the gradient poorly."]}, "run_times": {"this_property": ["r²SCAN+rVV10 single point with electric field gradients (12 atoms, 60 k-points): 14 s on 16 vCPUs (Intel Xeon).", "r²SCAN+rVV10 single point (12 atoms, 60 k-points): 25 s on 16 vCPUs (Intel Xeon).", "Together these used 10 vCPU-minutes."]}}